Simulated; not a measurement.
{"formula": "Y3RuIr2In2Sn", "space_group": "Amm2", "property": "Mössbauer parameters", "of": {"nucleus": "99Ru"}, "method": {"name": "r²SCAN", "program": "dft", "known_error": "In our tests its isomer shifts missed 11 measured ones by 0.06 mm/s on average, of a range of 1.9."}, "notes": ["The parameters are for atoms at rest. Velocities are for the γ ray of 89.4 keV. The coupling is eQVzz, for the excited level's tabulated quadrupole moment Q of +231 mb (Stone, IAEA, INDC(NDS)-0833, 2021).", "The isomer shift is against Ru metal, from the density at the nucleus by a straight line that is fitted to the measured shifts of 11 sites. Four of those are complex ions, which we calculated in salts of our own choice. We haven't compared this nucleus's calculated couplings with measured ones.", "Spin–orbit coupling is left out, which can move the gradients at and beside Ir, In and Sn. In our tests it moved some heavy elements' by next to nothing, and Bi's in Bi₂Se₃ by over half."], "structure": {"cell": {"a": 3.894, "b": 13.029, "c": 7.501}, "sites": [["Y", "2a", 0, 0, 0], ["Y", "4d", 0, 0.2035, 0.3853], ["Ru", "2a", 0, 0, 0.5781], ["Ir", "4e", 0.5, 0.1661, 0.0923], ["In", "4e", 0.5, 0.1277, 0.7192], ["Sn", "2b", 0.5, 0, 0.3328]], "relaxed_in": "r²SCAN", "starting_structure": "a calculated one from the Open Quantum Materials Database"}, "values": {"sites": {"Ru": {"isomer_shift_mm_per_s": -0.4, "quadrupole_coupling_mm_per_s": 0.69, "Vzz_1e21_V_per_m2": 8.96, "asymmetry": 0.16, "Vzz_axis": "along a"}}}, "ground_state": {"method": "r²SCAN", "program": "dft", "energy_above_hull_meV_per_atom": 19, "magnetic_order": "none"}, "notes_on_the_results": {"notes": ["By Löwdin's projections, Ru's d orbitals hold 7.66 electrons, and dxy + dx²−y² − (dxz + dyz)/2 − dz² is +0.15, with z along the axis of Vzz. These counts move charge from anions to cations, so they compare only between sites with like neighbours, and to about 0.03 electron. A positive imbalance makes Vzz more positive, but uneven p orbitals, which aren't counted, often outweigh it."]}, "run_times": {"this_property": ["r²SCAN single point with electric field gradients, 2 runs (9 atoms): 23 s (1,040 k-points) and 38 s (2,112 k-points) on 16 vCPUs (AMD EPYC).", "r²SCAN single point (9 atoms, 480 k-points): 51 s on 4 vCPUs (AMD EPYC).", "Together these used 20 vCPU-minutes."]}}